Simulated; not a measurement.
{"material": "Au₅Sn on Ga₂AsSb(001)", "family": "metallic compounds on III–V and II–VI semiconductors", "design": {"semiconductor": "Ga2AsSb", "face": "(001)", "contact": "Au5Sn"}, "name": "Au₅Sn on Ga₂AsSb(001)", "semiconductor": "Ga2AsSb", "semiconductor_face": "(001)", "contact": "Au5Sn", "contact_structure": "relaxed from COD 1510571", "contact_space_group": "R32", "spin": "none, so any magnetic order is left out", "terminating_element": null, "segregated_element": null, "method": "Periodic cells of alternating semiconductor and contact, each with two interfaces and its own orientation of the contact, which takes the strain. The learned potential PET-MAD chose each cell's endings and arrangement. Our DFT code then relaxed all but the semiconductor's middle in r²SCAN (PAW, 480 eV). A barrier joins r²SCAN's Fermi level to the bulk's HSE06 band edges through the electrostatic potential in that middle, with spin–orbit coupling in the valence edge. It and the interface energy are means of the cell's two interfaces. The interface energy is against the bulk semiconductor and the strained contact, whose strain energy is the learned potential's, at the chemical potentials given, which are in the middle of any range that is left free, and against the pure element for any added atoms. That with no reservoir has each cell at the potentials that favour it least, of those that the two crystals allow with the difference between the two mixed elements held as given. A relaxation has settled once its forces are under 0.12 eV/Å and the next step promises under 0.03 eV, or once they are under 0.35 eV/Å and two steps have gained under 0.03 eV.", "check_against_measurements": {"summary": "This method failed its comparison with measurements on such contacts. Against 47 published barriers of cleanly laid contacts on III–V crystals, nearly all pure metals and two on an antimony-covered face, it was 0.30 eV off (root mean square), and 0.19 eV too low on average. The difference between two contacts on one crystal was 0.22 eV off, which is worse than the 0.17 eV of predicting none, though the difference between two semiconductors under one metal did beat that. These compounds, the ordered alloys and interface energies are unchecked. So these values are this method's, and aren't known to be a real contact's.", "properties": {}}, "notes": ["arsenic's chemical potential is against its layers as r²SCAN relaxed them, which lie much further apart than in grey arsenic", "every interface is clean and at 0 K; the search lets the outer 3 to 4 Å of each crystal mix, which for a reactive metal can take up most or all of the contact, as that may be only 11 Å thick", "the search is short and can miss the lowest arrangement, and the barriers have no image lowering or band bending", "the k-mesh is shifted to leave out the zone's centre, so states at a band's very edge aren't sampled; a negative barrier means that the Fermi level lies in the band, and its size is rough", "VASP supplied the band edges' small steps from the k-mesh to the true extrema, and the spin–orbit shift", "the two mixed elements' chemical potentials differ as the energies of formation of GaAs and GaSb do, or as nearly as the contact allows", "Ga₂AsSb is an ordered crystal, which stands for the alloy with equal parts", "a parent compound's calculated gap is 0.2 to 0.4 eV too narrow, so this crystal's is probably narrower than the real alloy's"], "caution": "Some of these results are doubtful; see the notes after them.", "electron_barrier_eV": 0.27, "hole_barrier_eV": 0.15, "hse06_band_gap_eV": 0.41, "interface_energy_J_per_m2": 0.18, "interface_energy_with_no_reservoir_J_per_m2": 0.27, "values_are": "means over the cells", "cells_without_a_result": 0, "barrier_standard_error_eV": 0.07, "barrier_standard_error_is": "from the 0.14 eV by which such a contact's cells usually scatter", "chemical_potentials_against_the_elements_eV": {"Ga": -0.2, "As": -0.63, "Sb": -0.2, "Au": -0.02, "Sn": -0.09}, "cells": [{"contact_face": "(11-23)", "contact_strains_percent": [6.9, 0.5], "area_angstrom2": 52.3, "formula": "As12Au28Ga27Sb12Sn6", "electron_barrier_eV": 0.27, "hole_barrier_eV": 0.14, "interface_energy_J_per_m2": 0.22, "rough_electron_barriers_at_the_semiconductors_upper_and_lower_faces_from_the_field_in_its_middle_eV": [0.2, 0.35], "k_mesh": [6, 4, 1], "largest_force_eV_per_angstrom": 0.072, "relaxation_settled": true, "thickest_mixed_layer_angstrom": 1.7, "contact_atoms": 34, "contact_atoms_over_3.6_angstrom_from_the_semiconductors": 17, "structure_from_the_learned_potential": {"lattice_angstrom": [[-4.176, 4.176, 0.0], [-4.176, -8.351, 0.0], [-1.498, -1.644, 37.982]], "species": ["Sn", "Au", "Au", "Au", "Au", "Au", "Au", "Au", "Sn", "Ga", "Ga", "Ga", "Au", "Au", "Au", "Sb", "Sb", "Sb", "Ga", "Ga", "Ga", "As", "As", "As", "Ga", "Ga", "Ga", "Sb", "Sb", "Sb", "Ga", "Ga", "Ga", "As", "As", "As", "Ga", "Ga", "Ga", "Sb", "Sb", "Sb", "Ga", "Ga", "Ga", "As", "As", "As", "Ga", "Ga", "Ga", "Sb", "Sb", "Sb", "Ga", "Ga", "Ga", "As", "As", "As", "Ga", "Ga", "Ga", "Au", "Au", "Sn", "Au", "Au", "Au", "Sn", "Au", "Au", "Au", "Sn", "Au", "Au", "Au", "Au", "Au", "Sn", "Au", "Au", "Au", "Au", "Au"], "cartesian_positions_angstrom": [[-8.461, -4.187, -16.736], [-6.302, -2.402, -16.297], [-2.164, -2.091, -15.868], [-2.03, 2.071, -16.046], [-3.973, -4.647, -15.352], [-4.198, 0.216, -15.123], [-6.56, -4.181, -14.081], [-1.607, -0.005, -14.042], [-4.26, -2.249, -13.765], [-2.079, -4.211, -13.545], [-4.135, 2.274, -13.519], [-4.129, -6.466, -13.516], [-6.243, -6.262, -12.004], [-6.293, -2.062, -11.888], [-2.1, -2.148, -11.952], [-4.159, 2.096, -10.306], [-4.214, -6.262, -10.251], [-4.173, -2.08, -10.249], [-0.001, -0.008, -8.68], [-4.168, 0.018, -8.682], [-4.173, -4.165, -8.664], [-6.267, -4.174, -7.291], [-2.08, -4.171, -7.289], [-2.085, 0.002, -7.289], [-6.263, -6.26, -5.912], [-6.264, -2.084, -5.913], [-2.088, -2.084, -5.912], [-4.176, -6.264, -4.326], [-4.176, -2.088, -4.326], [-4.176, 2.088, -4.326], [-4.176, -4.176, -2.748], [-4.176, 0.0, -2.748], [0.0, 0.0, -2.748], [-6.264, -4.176, -1.374], [-2.088, -4.176, -1.374], [-2.088, 0.0, -1.374], [-6.264, -6.264, 0.0], [-6.264, -2.088, 0.0], [-2.088, -2.088, 0.0], [-4.176, -6.264, 1.579], [-4.176, -2.088, 1.579], [-4.176, 2.088, 1.579], [-4.176, -4.176, 3.158], [-4.176, 0.0, 3.158], [0.0, 0.0, 3.158], [-6.264, -4.176, 4.531], [-2.088, -4.176, 4.531], [-2.088, 0.0, 4.531], [-6.254, -6.268, 5.91], [-6.255, -2.09, 5.91], [-2.108, -2.08, 5.907], [-4.185, 2.092, 7.471], [-4.163, -6.287, 7.495], [-4.18, -2.084, 7.518], [-4.167, -4.202, 9.072], [-4.22, 0.041, 9.075], [-4.152, 4.148, 9.091], [-6.22, -4.222, 10.488], [-2.112, 0.018, 10.422], [-2.116, -4.195, 10.49], [-2.449, -2.058, 11.74], [-6.15, -2.127, 11.911], [-5.892, -6.324, 11.857], [-3.966, -6.744, 13.383], [-4.214, -1.752, 13.463], [-4.851, 2.265, 13.777], [-6.482, -5.02, 14.025], [-2.413, 0.53, 14.248], [-5.097, 0.125, 15.404], [-3.754, -4.277, 15.022], [-2.752, -1.717, 16.057], [-6.125, -2.624, 15.365], [-0.159, -0.224, 15.992], [-2.442, 1.34, 17.039], [-5.427, -1.343, 17.744], [-3.996, -5.937, 17.226], [-6.235, -4.253, 17.74], [-5.013, 1.672, 18.052], [-3.478, -3.388, 18.305], [-5.629, -3.04, 20.235], [-4.606, -8.192, 18.939], [-3.119, -0.588, 19.096], [-5.726, -0.151, 20.275], [-4.105, -5.698, 20.167], [-2.702, 2.213, 19.93]]}, "structure_relaxed_in_r2scan": {"lattice_angstrom": [[-4.176, 4.176, 0.0], [-4.176, -8.351, 0.0], [-1.426, -1.655, 38.013]], "species": ["Sn", "Au", "Au", "Au", "Au", "Au", "Au", "Au", "Sn", "Ga", "Ga", "Ga", "Au", "Au", "Au", "Sb", "Sb", "Sb", "Ga", "Ga", "Ga", "As", "As", "As", "Ga", "Ga", "Ga", "Sb", "Sb", "Sb", "Ga", "Ga", "Ga", "As", "As", "As", "Ga", "Ga", "Ga", "Sb", "Sb", "Sb", "Ga", "Ga", "Ga", "As", "As", "As", "Ga", "Ga", "Ga", "Sb", "Sb", "Sb", "Ga", "Ga", "Ga", "As", "As", "As", "Ga", "Ga", "Ga", "Au", "Au", "Sn", "Au", "Au", "Au", "Sn", "Au", "Au", "Au", "Sn", "Au", "Au", "Au", "Au", "Au", "Sn", "Au", "Au", "Au", "Au", "Au"], "cartesian_positions_angstrom": [[-8.504, -4.172, -16.771], [-6.313, -2.438, -16.33], [-2.178, -2.073, -15.879], [-2.063, 2.045, -16.038], [-3.979, -4.728, -15.3], [-4.173, 0.294, -15.096], [-6.538, -4.148, -14.053], [-1.557, -0.022, -14.012], [-4.247, -2.219, -13.808], [-2.079, -4.228, -13.523], [-4.146, 2.258, -13.408], [-4.096, -6.459, -13.401], [-6.232, -6.26, -11.978], [-6.236, -2.05, -11.855], [-2.103, -2.197, -11.947], [-4.155, 2.095, -10.291], [-4.198, -6.244, -10.24], [-4.136, -2.084, -10.223], [-0.01, 0.004, -8.684], [-4.17, 0.019, -8.678], [-4.183, -4.167, -8.654], [-6.274, -4.171, -7.288], [-2.084, -4.175, -7.287], [-2.087, -0.0, -7.289], [-6.263, -6.26, -5.914], [-6.264, -2.084, -5.911], [-2.09, -2.089, -5.912], [-4.176, -6.264, -4.326], [-4.176, -2.088, -4.326], [-4.176, 2.088, -4.326], [-4.176, -4.176, -2.748], [-4.176, 0.0, -2.748], [0.0, 0.0, -2.748], [-6.264, -4.176, -1.374], [-2.088, -4.176, -1.374], [-2.088, 0.0, -1.374], [-6.264, -6.264, 0.0], [-6.264, -2.088, 0.0], [-2.088, -2.088, 0.0], [-4.176, -6.264, 1.579], [-4.176, -2.088, 1.579], [-4.176, 2.088, 1.579], [-4.176, -4.176, 3.158], [-4.176, 0.0, 3.158], [0.0, 0.0, 3.158], [-6.264, -4.176, 4.531], [-2.088, -4.176, 4.531], [-2.088, 0.0, 4.531], [-6.253, -6.267, 5.909], [-6.254, -2.089, 5.906], [-2.101, -2.081, 5.904], [-4.182, 2.105, 7.469], [-4.159, -6.282, 7.489], [-4.176, -2.072, 7.505], [-4.162, -4.191, 9.043], [-4.213, 0.05, 9.061], [-4.147, 4.158, 9.084], [-6.21, -4.203, 10.453], [-2.107, 0.023, 10.407], [-2.111, -4.176, 10.463], [-2.445, -2.056, 11.732], [-6.175, -2.108, 11.871], [-5.949, -6.303, 11.823], [-3.991, -6.689, 13.323], [-4.239, -1.776, 13.436], [-4.896, 2.232, 13.784], [-6.531, -5.03, 13.981], [-2.406, 0.541, 14.306], [-5.152, 0.098, 15.396], [-3.79, -4.258, 15.035], [-2.775, -1.745, 16.017], [-6.198, -2.631, 15.331], [-0.155, -0.221, 15.985], [-2.408, 1.364, 17.066], [-5.413, -1.385, 17.756], [-3.987, -5.949, 17.288], [-6.208, -4.225, 17.737], [-4.978, 1.603, 17.992], [-3.444, -3.393, 18.354], [-5.601, -3.032, 20.25], [-4.566, -8.214, 18.983], [-3.063, -0.625, 19.046], [-5.721, -0.126, 20.275], [-4.152, -5.714, 20.251], [-2.718, 2.176, 19.904]]}}, {"contact_face": "(11-23)", "contact_strains_percent": [6.9, 0.5], "area_angstrom2": 52.3, "formula": "As12Au26Ga27Sb12Sn6", "electron_barrier_eV": 0.3, "hole_barrier_eV": 0.11, "interface_energy_J_per_m2": 0.19, "rough_electron_barriers_at_the_semiconductors_upper_and_lower_faces_from_the_field_in_its_middle_eV": [0.37, 0.24], "k_mesh": [6, 4, 1], "largest_force_eV_per_angstrom": 0.074, "relaxation_settled": true, "thickest_mixed_layer_angstrom": 4.1, "contact_atoms": 32, "contact_atoms_over_3.6_angstrom_from_the_semiconductors": 10, "structure_from_the_learned_potential": {"lattice_angstrom": [[4.176, 4.176, 0.0], [-8.351, 4.176, 0.0], [-1.27, 0.467, 37.495]], "species": ["Ga", "Au", "Au", "Ga", "Au", "Sn", "Au", "Au", "Ga", "Au", "Sn", "Au", "Au", "Au", "Sb", "Sb", "Sb", "Ga", "Ga", "Ga", "As", "As", "As", "Ga", "Ga", "Ga", "Sb", "Sb", "Sb", "Ga", "Ga", "Ga", "As", "As", "As", "Ga", "Ga", "Ga", "Sb", "Sb", "Sb", "Ga", "Ga", "Ga", "As", "As", "As", "Ga", "Ga", "Ga", "Sb", "Sb", "Sb", "Ga", "Ga", "Ga", "As", "As", "As", "Ga", "Ga", "Ga", "Au", "Au", "Au", "Sn", "Au", "Sn", "Au", "Au", "Au", "Sn", "Au", "Au", "Au", "Au", "Au", "Sn", "Au", "Au", "Au", "Au", "Au"], "cartesian_positions_angstrom": [[1.478, 5.566, -15.844], [-4.706, 6.69, -15.019], [-3.653, 3.883, -15.935], [1.248, 1.69, -15.399], [-0.801, 3.271, -15.811], [-1.769, 6.159, -15.334], [-2.737, 8.025, -13.498], [0.209, 5.052, -13.636], [2.618, 4.13, -13.301], [-0.075, 2.161, -13.303], [-4.102, 4.207, -13.238], [-2.014, 5.517, -11.991], [-2.314, 2.364, -11.787], [-6.046, 6.052, -11.893], [0.005, 2.152, -10.368], [-3.987, 6.267, -10.285], [-0.181, 6.284, -10.176], [0.032, 0.064, -8.733], [0.016, 4.174, -8.66], [-4.217, 4.238, -8.628], [-6.285, 4.205, -7.27], [2.113, 4.172, -7.316], [-2.095, 4.157, -7.294], [-2.089, 6.258, -5.917], [-6.262, 6.284, -5.904], [-2.087, 2.08, -5.914], [-4.176, 2.088, -4.326], [-4.176, 6.264, -4.326], [0.0, 2.088, -4.326], [-4.176, 4.176, -2.748], [0.0, 0.0, -2.748], [0.0, 4.176, -2.748], [-6.264, 4.176, -1.374], [2.088, 4.176, -1.374], [-2.088, 4.176, -1.374], [-2.088, 6.264, 0.0], [-6.264, 6.264, 0.0], [-2.088, 2.088, 0.0], [-4.176, 2.088, 1.579], [-4.176, 6.264, 1.579], [0.0, 2.088, 1.579], [-4.176, 4.176, 3.158], [0.0, 0.0, 3.158], [0.0, 4.176, 3.158], [-6.264, 4.176, 4.531], [2.088, 4.176, 4.531], [-2.088, 4.176, 4.531], [-2.081, 6.264, 5.918], [-6.27, 6.264, 5.917], [-2.094, 2.089, 5.917], [-4.176, 6.274, 7.487], [-0.008, 2.08, 7.5], [-4.173, 2.082, 7.504], [-4.176, 4.191, 9.068], [-0.0, 4.163, 9.092], [-8.361, 4.171, 9.103], [-2.098, 4.178, 10.454], [-6.252, 4.184, 10.453], [2.074, 4.137, 10.492], [-2.011, 6.274, 11.804], [-2.1, 2.086, 11.797], [2.099, 2.044, 11.902], [-4.079, 6.335, 13.227], [-0.07, 2.03, 13.205], [-4.14, 2.191, 13.267], [-2.096, 7.001, 15.009], [-6.249, 5.817, 14.802], [0.858, 4.163, 15.064], [3.806, 4.38, 15.577], [-2.031, 2.474, 15.087], [-4.06, 4.301, 15.678], [-0.562, 2.045, 17.909], [-1.362, 4.729, 16.637], [-3.609, 6.616, 17.326], [-6.286, 5.122, 17.479], [1.962, 3.782, 17.764], [-3.508, 2.219, 17.589], [-3.169, 4.482, 19.164], [-4.712, 6.892, 19.863], [-1.762, 1.006, 20.446], [-0.248, 4.551, 19.552], [-5.775, 2.973, 19.27], [1.153, 1.204, 20.11]]}, "structure_relaxed_in_r2scan": {"lattice_angstrom": [[4.176, 4.176, 0.0], [-8.351, 4.176, 0.0], [-1.016, 0.372, 37.382]], "species": ["Ga", "Au", "Au", "Ga", "Au", "Sn", "Au", "Au", "Ga", "Au", "Sn", "Au", "Au", "Au", "Sb", "Sb", "Sb", "Ga", "Ga", "Ga", "As", "As", "As", "Ga", "Ga", "Ga", "Sb", "Sb", "Sb", "Ga", "Ga", "Ga", "As", "As", "As", "Ga", "Ga", "Ga", "Sb", "Sb", "Sb", "Ga", "Ga", "Ga", "As", "As", "As", "Ga", "Ga", "Ga", "Sb", "Sb", "Sb", "Ga", "Ga", "Ga", "As", "As", "As", "Ga", "Ga", "Ga", "Au", "Au", "Au", "Sn", "Au", "Sn", "Au", "Au", "Au", "Sn", "Au", "Au", "Au", "Au", "Au", "Sn", "Au", "Au", "Au", "Au", "Au"], "cartesian_positions_angstrom": [[1.29, 5.679, -15.748], [-4.742, 6.58, -14.767], [-3.894, 3.833, -16.0], [1.363, 2.123, -15.908], [-1.008, 3.454, -15.802], [-1.932, 6.122, -15.094], [-2.786, 7.985, -13.203], [0.231, 4.972, -13.543], [2.743, 4.206, -13.136], [0.06, 2.145, -13.574], [-4.13, 4.1, -13.192], [-2.035, 5.414, -11.912], [-2.189, 2.254, -11.833], [-6.096, 6.095, -11.842], [0.016, 2.124, -10.321], [-4.01, 6.247, -10.242], [-0.109, 6.234, -10.201], [0.047, 0.023, -8.702], [0.025, 4.158, -8.639], [-4.208, 4.193, -8.636], [-6.268, 4.191, -7.26], [2.126, 4.162, -7.305], [-2.089, 4.14, -7.286], [-2.091, 6.246, -5.914], [-6.258, 6.271, -5.896], [-2.086, 2.066, -5.907], [-4.176, 2.088, -4.326], [-4.176, 6.264, -4.326], [0.0, 2.088, -4.326], [-4.176, 4.176, -2.748], [0.0, 0.0, -2.748], [0.0, 4.176, -2.748], [-6.264, 4.176, -1.374], [2.088, 4.176, -1.374], [-2.088, 4.176, -1.374], [-2.088, 6.264, 0.0], [-6.264, 6.264, 0.0], [-2.088, 2.088, 0.0], [-4.176, 2.088, 1.579], [-4.176, 6.264, 1.579], [0.0, 2.088, 1.579], [-4.176, 4.176, 3.158], [0.0, 0.0, 3.158], [0.0, 4.176, 3.158], [-6.264, 4.176, 4.531], [2.088, 4.176, 4.531], [-2.088, 4.176, 4.531], [-2.088, 6.268, 5.91], [-6.265, 6.266, 5.913], [-2.084, 2.089, 5.909], [-4.174, 6.294, 7.488], [-0.003, 2.114, 7.492], [-4.173, 2.098, 7.484], [-4.165, 4.198, 9.048], [0.0, 4.201, 9.088], [-8.364, 4.21, 9.077], [-2.099, 4.211, 10.442], [-6.247, 4.21, 10.394], [2.082, 4.212, 10.455], [-2.115, 6.321, 11.781], [-2.014, 2.134, 11.832], [2.118, 2.096, 11.792], [-4.161, 6.435, 13.208], [0.055, 2.031, 13.207], [-4.194, 2.275, 13.196], [-2.152, 7.231, 14.96], [-6.242, 5.981, 15.009], [0.79, 4.326, 14.963], [3.726, 4.431, 15.421], [-1.994, 2.673, 14.931], [-4.024, 4.369, 15.692], [-0.498, 1.859, 18.219], [-1.388, 5.033, 16.545], [-3.755, 6.737, 17.372], [-6.207, 5.002, 17.623], [1.873, 3.644, 17.565], [-3.202, 2.159, 17.48], [-3.108, 4.438, 19.05], [-5.274, 6.581, 19.854], [-1.672, 0.923, 20.794], [0.024, 4.387, 19.571], [-5.585, 2.632, 19.015], [0.936, 0.267, 20.165]]}}, {"contact_face": "(0001)", "contact_strains_percent": [-2.2, -5.9], "area_angstrom2": 104.6, "formula": "As24Au84Ga50Sb24Sn20", "electron_barrier_eV": 0.26, "hole_barrier_eV": 0.16, "interface_energy_J_per_m2": 0.04, "k_mesh": [4, 2, 1], "largest_force_eV_per_angstrom": 0.052, "relaxation_settled": true, "thickest_mixed_layer_angstrom": 2.7, "contact_atoms": 104, "contact_atoms_over_3.6_angstrom_from_the_semiconductors": 76, "structure_from_the_learned_potential": {"lattice_angstrom": [[-8.351, 0.0, 0.0], [-4.176, -12.527, 0.0], [3.405, 6.671, 44.0]], "species": ["Au", "Au", "Au", "Au", "Au", "Au", "Au", "Au", "Au", "Au", "Au", "Au", "Au", "Au", "Au", "Ga", "Au", "Sn", "Sn", "Au", "Au", "Au", "Sn", "Sn", "Sn", "Au", "Au", "Au", "Au", "Au", "Ga", "Au", "Ga", "Sb", "Sb", "Sb", "Sb", "Sb", "Sb", "Ga", "Ga", "Ga", "Ga", "Ga", "Ga", "As", "As", "As", "As", "As", "As", "Ga", "Ga", "Ga", "Ga", "Ga", "Ga", "Sb", "Sb", "Sb", "Sb", "Sb", "Sb", "Ga", "Ga", "Ga", "Ga", "Ga", "Ga", "As", "As", "As", "As", "As", "As", "Ga", "Ga", "Ga", "Ga", "Ga", "Ga", "Sb", "Sb", "Sb", "Sb", "Sb", "Sb", "Ga", "Ga", "Ga", "Ga", "Ga", "Ga", "As", "As", "As", "As", "As", "As", "Ga", "Ga", "Ga", "Ga", "Ga", "Ga", "Sb", "Sb", "Sb", "Sb", "Sb", "Sb", "Ga", "Ga", "Ga", "Ga", "Ga", "Ga", "As", "As", "As", "As", "As", "As", "Ga", "Ga", "Ga", "Ga", "Ga", "Au", "Au", "Au", "Au", "Au", "Sn", "Sn", "Au", "Sn", "Au", "Au", "Au", "Sn", "Sn", "Au", "Au", "Au", "Au", "Au", "Au", "Au", "Au", "Au", "Au", "Au", "Au", "Au", "Au", "Au", "Au", "Au", "Au", "Au", "Au", "Sn", "Sn", "Sn", "Sn", "Sn", "Au", "Au", "Au", "Au", "Au", "Au", "Au", "Au", "Au", "Au", "Au", "Au", "Au", "Au", "Au", "Au", "Au", "Au", "Au", "Au", "Au", "Au", "Au", "Au", "Au", "Sn", "Sn", "Sn", "Sn", "Sn", "Au", "Au", "Au", "Au", "Au"], "cartesian_positions_angstrom": [[-7.702, -10.561, -16.64], [-6.268, -8.023, -16.618], [-4.991, -0.496, -16.476], [-4.823, -10.547, -16.518], [-3.609, -3.035, -16.324], [-7.776, -5.52, -16.168], [-5.008, -5.52, -15.962], [-7.744, -0.54, -16.342], [-9.068, -8.026, -16.15], [-11.772, -8.11, -16.797], [-2.175, -0.516, -16.071], [-10.567, -5.596, -16.115], [-10.412, -10.557, -15.702], [-6.399, -3.027, -16.136], [-9.175, -3.052, -16.198], [-6.352, -9.669, -14.526], [-6.52, -7.113, -13.926], [-3.693, -7.319, -14.069], [-3.874, -1.464, -13.96], [-3.57, -4.258, -13.594], [-8.348, -11.068, -13.747], [-3.956, -10.143, -13.694], [-8.991, -8.234, -13.367], [-9.113, -4.159, -13.624], [-0.723, -0.341, -13.643], [-6.348, -4.181, -13.486], [-6.375, -0.33, -13.662], [-2.077, -6.174, -12.089], [-2.074, -2.118, -11.988], [-6.181, -10.725, -12.006], [-6.322, -2.182, -11.908], [-10.303, -10.314, -11.841], [-6.307, -6.0, -11.687], [-4.104, -6.247, -10.294], [-4.124, -10.444, -10.314], [-4.175, -2.093, -10.296], [-8.471, -6.212, -10.235], [-8.399, -2.129, -10.256], [-8.194, -10.458, -10.25], [-4.188, -8.343, -8.707], [-8.341, -0.006, -8.697], [-4.177, -4.164, -8.683], [-8.319, -8.341, -8.678], [-4.165, -0.031, -8.675], [-8.396, -4.163, -8.604], [-10.434, -8.364, -7.321], [-2.122, -4.168, -7.253], [-6.25, -8.33, -7.288], [-6.269, -4.173, -7.293], [-10.435, -12.527, -7.303], [-6.249, -12.521, -7.297], [-10.44, -10.438, -5.922], [-10.441, -6.279, -5.915], [-6.262, -10.432, -5.919], [-6.261, -6.25, -5.907], [-6.262, -2.082, -5.917], [-2.088, -2.072, -5.904], [-8.351, -10.439, -4.326], [-8.351, -6.264, -4.326], [-4.176, -10.439, -4.326], [-4.176, -6.264, -4.326], [-4.176, -2.088, -4.326], [-8.351, -2.088, -4.326], [-8.351, -8.351, -2.748], [-8.351, -4.176, -2.748], [-4.176, -8.351, -2.748], [-4.176, -4.176, -2.748], [-8.351, -12.527, -2.748], [0.0, 0.0, -2.748], [-10.439, -8.351, -1.374], [-2.088, -4.176, -1.374], [-6.264, -8.351, -1.374], [-6.264, -4.176, -1.374], [-10.439, -12.527, -1.374], [-6.264, -12.527, -1.374], [-10.439, -10.439, 0.0], [-10.439, -6.264, 0.0], [-6.264, -10.439, 0.0], [-6.264, -6.264, 0.0], [-6.264, -2.088, 0.0], [-2.088, -2.088, 0.0], [-8.351, -10.439, 1.579], [-8.351, -6.264, 1.579], [-4.176, -10.439, 1.579], [-4.176, -6.264, 1.579], [-4.176, -2.088, 1.579], [-8.351, -2.088, 1.579], [-8.351, -8.351, 3.158], [-8.351, -4.176, 3.158], [-4.176, -8.351, 3.158], [-4.176, -4.176, 3.158], [-8.351, -12.527, 3.158], [0.0, 0.0, 3.158], [-10.439, -8.351, 4.531], [-2.088, -4.176, 4.531], [-6.264, -8.351, 4.531], [-6.264, -4.176, 4.531], [-10.439, -12.527, 4.531], [-6.264, -12.527, 4.531], [-10.456, -10.432, 5.914], [-10.428, -6.262, 5.935], [-6.252, -10.437, 5.9], [-6.264, -6.264, 5.914], [-6.252, -2.089, 5.906], [-2.104, -2.092, 5.918], [-8.345, -10.467, 7.454], [-8.345, -2.08, 7.465], [-8.328, -6.268, 7.513], [-4.186, -6.267, 7.514], [-4.19, -10.395, 7.519], [-4.189, -2.136, 7.528], [-8.286, -8.405, 9.048], [-4.184, -12.52, 9.041], [-4.195, -0.008, 9.052], [-8.294, -4.139, 9.067], [-4.214, -8.313, 9.157], [-4.218, -4.222, 9.161], [-10.375, -8.341, 10.406], [-2.035, -4.23, 10.423], [-2.096, -0.04, 10.411], [-10.463, -12.49, 10.426], [-6.307, -8.323, 10.569], [-6.306, -4.218, 10.586], [-9.778, -6.302, 11.75], [-6.259, -10.488, 11.832], [-10.407, -10.378, 11.823], [-2.135, -2.149, 11.788], [-6.306, -2.049, 11.838], [-6.986, -6.274, 12.085], [-4.242, -1.607, 13.293], [-4.203, -10.668, 13.332], [-8.311, -10.86, 13.353], [-8.392, -1.886, 13.361], [-7.564, -8.183, 14.067], [-8.047, -4.586, 14.057], [-2.064, -6.342, 14.16], [-4.706, -5.137, 14.049], [-4.67, -7.935, 14.024], [-10.378, -9.105, 14.14], [-2.363, -3.516, 14.021], [-6.39, -0.086, 14.219], [-6.179, -12.478, 14.242], [-6.371, -3.888, 16.26], [-7.788, -6.398, 16.46], [-4.956, -1.418, 16.348], [-7.766, -11.379, 16.406], [-7.771, -1.417, 16.441], [-6.346, -8.902, 16.525], [-4.929, -11.35, 16.533], [-3.551, -8.88, 16.606], [-4.992, -6.392, 16.634], [-3.583, -3.892, 16.581], [-9.121, -8.877, 16.765], [-2.202, -1.4, 16.643], [-10.521, -11.356, 16.693], [-9.139, -3.883, 16.757], [-2.2, -6.37, 16.914], [-0.722, -0.478, 19.06], [-9.371, -10.611, 19.24], [-4.983, -8.144, 19.062], [-9.314, -5.425, 19.43], [-5.085, -3.282, 18.929], [-7.751, -3.057, 19.811], [-3.613, -0.514, 19.611], [-3.747, -10.579, 19.83], [-7.776, -8.118, 19.853], [-3.76, -5.616, 19.799], [-6.567, -5.716, 19.104], [-2.253, -2.918, 19.166], [-6.289, -0.723, 18.991], [-6.544, -10.569, 19.038], [-10.508, -8.017, 19.344], [-7.048, -3.08, 22.497], [-2.926, -0.602, 22.257], [-11.22, -10.605, 22.47], [-7.035, -8.09, 22.499], [-2.906, -5.604, 22.461], [-5.698, -5.598, 22.098], [-9.87, -3.108, 21.992], [-5.705, -0.587, 22.023], [-5.677, -10.608, 22.165], [-9.827, -8.1, 22.222], [-8.474, -5.59, 22.235], [-4.34, -3.096, 21.766], [-8.51, -0.582, 21.932], [-8.464, -10.612, 21.995], [-4.292, -8.12, 21.926], [-9.067, -3.218, 24.777], [-4.569, -0.525, 25.188], [-4.694, -10.629, 25.391], [-8.775, -8.147, 25.181], [-4.819, -5.413, 24.904], [-7.558, -5.59, 24.908], [-3.479, -3.005, 24.421], [-7.31, -0.456, 24.474], [-7.405, -10.588, 24.593], [-11.597, -8.178, 24.553], [-5.947, -8.076, 25.173], [-10.427, -5.742, 25.261], [-6.322, -2.92, 25.424], [-1.719, -0.586, 24.873], [-10.199, -10.592, 25.291]]}, "structure_relaxed_in_r2scan": {"lattice_angstrom": [[-8.351, 0.0, 0.0], [-4.176, -12.527, 0.0], [3.322, 6.743, 43.968]], "species": ["Au", "Au", "Au", "Au", "Au", "Au", "Au", "Au", "Au", "Au", "Au", "Au", "Au", "Au", "Au", "Ga", "Au", "Sn", "Sn", "Au", "Au", "Au", "Sn", "Sn", "Sn", "Au", "Au", "Au", "Au", "Au", "Ga", "Au", "Ga", "Sb", "Sb", "Sb", "Sb", "Sb", "Sb", "Ga", "Ga", "Ga", "Ga", "Ga", "Ga", "As", "As", "As", "As", "As", "As", "Ga", "Ga", "Ga", "Ga", "Ga", "Ga", "Sb", "Sb", "Sb", "Sb", "Sb", "Sb", "Ga", "Ga", "Ga", "Ga", "Ga", "Ga", "As", "As", "As", "As", "As", "As", "Ga", "Ga", "Ga", "Ga", "Ga", "Ga", "Sb", "Sb", "Sb", "Sb", "Sb", "Sb", "Ga", "Ga", "Ga", "Ga", "Ga", "Ga", "As", "As", "As", "As", "As", "As", "Ga", "Ga", "Ga", "Ga", "Ga", "Ga", "Sb", "Sb", "Sb", "Sb", "Sb", "Sb", "Ga", "Ga", "Ga", "Ga", "Ga", "Ga", "As", "As", "As", "As", "As", "As", "Ga", "Ga", "Ga", "Ga", "Ga", "Au", "Au", "Au", "Au", "Au", "Sn", "Sn", "Au", "Sn", "Au", "Au", "Au", "Sn", "Sn", "Au", "Au", "Au", "Au", "Au", "Au", "Au", "Au", "Au", "Au", "Au", "Au", "Au", "Au", "Au", "Au", "Au", "Au", "Au", "Au", "Sn", "Sn", "Sn", "Sn", "Sn", "Au", "Au", "Au", "Au", "Au", "Au", "Au", "Au", "Au", "Au", "Au", "Au", "Au", "Au", "Au", "Au", "Au", "Au", "Au", "Au", "Au", "Au", "Au", "Au", "Au", "Sn", "Sn", "Sn", "Sn", "Sn", "Au", "Au", "Au", "Au", "Au"], "cartesian_positions_angstrom": [[-7.676, -10.579, -16.644], [-6.257, -8.03, -16.59], [-4.983, -0.498, -16.494], [-4.822, -10.56, -16.481], [-3.622, -3.019, -16.309], [-7.785, -5.537, -16.118], [-5.017, -5.507, -15.919], [-7.735, -0.527, -16.32], [-9.061, -8.047, -16.106], [-11.764, -8.106, -16.764], [-2.162, -0.554, -16.022], [-10.58, -5.614, -16.017], [-10.4, -10.57, -15.676], [-6.412, -3.031, -16.138], [-9.181, -3.077, -16.142], [-6.323, -9.733, -14.511], [-6.541, -7.169, -13.921], [-3.718, -7.289, -14.011], [-3.901, -1.474, -13.931], [-3.588, -4.238, -13.543], [-8.345, -11.043, -13.718], [-3.932, -10.14, -13.687], [-9.002, -8.236, -13.305], [-9.122, -4.158, -13.554], [-0.709, -0.338, -13.588], [-6.367, -4.193, -13.504], [-6.365, -0.289, -13.643], [-2.076, -6.152, -12.048], [-2.078, -2.125, -11.985], [-6.163, -10.688, -11.999], [-6.328, -2.184, -11.94], [-10.305, -10.303, -11.822], [-6.316, -6.02, -11.709], [-4.118, -6.236, -10.299], [-4.124, -10.438, -10.299], [-4.182, -2.079, -10.31], [-8.46, -6.211, -10.233], [-8.394, -2.112, -10.27], [-8.171, -10.43, -10.249], [-4.193, -8.329, -8.707], [-8.346, -0.002, -8.696], [-4.179, -4.152, -8.698], [-8.316, -8.331, -8.672], [-4.177, -0.019, -8.691], [-8.4, -4.153, -8.619], [-10.438, -8.364, -7.324], [-2.125, -4.158, -7.263], [-6.249, -8.327, -7.282], [-6.27, -4.167, -7.3], [-10.438, -12.52, -7.306], [-6.259, -12.52, -7.307], [-10.441, -10.435, -5.92], [-10.442, -6.272, -5.921], [-6.263, -10.435, -5.919], [-6.26, -6.241, -5.908], [-6.263, -2.083, -5.918], [-2.089, -2.07, -5.906], [-8.351, -10.439, -4.326], [-8.351, -6.264, -4.326], [-4.176, -10.439, -4.326], [-4.176, -6.264, -4.326], [-4.176, -2.088, -4.326], [-8.351, -2.088, -4.326], [-8.351, -8.351, -2.748], [-8.351, -4.176, -2.748], [-4.176, -8.351, -2.748], [-4.176, -4.176, -2.748], [-8.351, -12.527, -2.748], [0.0, 0.0, -2.748], [-10.439, -8.351, -1.374], [-2.088, -4.176, -1.374], [-6.264, -8.351, -1.374], [-6.264, -4.176, -1.374], [-10.439, -12.527, -1.374], [-6.264, -12.527, -1.374], [-10.439, -10.439, 0.0], [-10.439, -6.264, 0.0], [-6.264, -10.439, 0.0], [-6.264, -6.264, 0.0], [-6.264, -2.088, 0.0], [-2.088, -2.088, 0.0], [-8.351, -10.439, 1.579], [-8.351, -6.264, 1.579], [-4.176, -10.439, 1.579], [-4.176, -6.264, 1.579], [-4.176, -2.088, 1.579], [-8.351, -2.088, 1.579], [-8.351, -8.351, 3.158], [-8.351, -4.176, 3.158], [-4.176, -8.351, 3.158], [-4.176, -4.176, 3.158], [-8.351, -12.527, 3.158], [0.0, 0.0, 3.158], [-10.439, -8.351, 4.531], [-2.088, -4.176, 4.531], [-6.264, -8.351, 4.531], [-6.264, -4.176, 4.531], [-10.439, -12.527, 4.531], [-6.264, -12.527, 4.531], [-10.46, -10.435, 5.914], [-10.431, -6.263, 5.938], [-6.252, -10.438, 5.9], [-6.266, -6.264, 5.914], [-6.247, -2.09, 5.905], [-2.105, -2.094, 5.921], [-8.347, -10.47, 7.453], [-8.34, -2.081, 7.46], [-8.33, -6.266, 7.518], [-4.19, -6.264, 7.522], [-4.194, -10.39, 7.518], [-4.188, -2.139, 7.531], [-8.292, -8.412, 9.04], [-4.188, -12.519, 9.028], [-4.205, -0.013, 9.052], [-8.275, -4.133, 9.068], [-4.234, -8.315, 9.158], [-4.232, -4.22, 9.168], [-10.385, -8.348, 10.392], [-2.027, -4.223, 10.404], [-2.098, -0.057, 10.393], [-10.48, -12.492, 10.408], [-6.326, -8.338, 10.56], [-6.305, -4.207, 10.6], [-9.802, -6.309, 11.741], [-6.238, -10.505, 11.802], [-10.407, -10.392, 11.804], [-2.153, -2.154, 11.774], [-6.268, -2.035, 11.847], [-7.079, -6.291, 12.068], [-4.213, -1.536, 13.251], [-4.189, -10.673, 13.298], [-8.313, -10.903, 13.271], [-8.401, -1.81, 13.304], [-7.582, -8.222, 14.06], [-8.06, -4.507, 14.007], [-2.028, -6.319, 14.156], [-4.658, -5.099, 14.138], [-4.699, -7.937, 14.08], [-10.364, -9.045, 14.097], [-2.352, -3.468, 14.029], [-6.388, -0.098, 14.24], [-6.178, -12.471, 14.278], [-6.372, -3.857, 16.189], [-7.786, -6.394, 16.43], [-4.94, -1.388, 16.348], [-7.764, -11.39, 16.393], [-7.765, -1.394, 16.464], [-6.336, -8.916, 16.479], [-4.914, -11.36, 16.536], [-3.53, -8.881, 16.585], [-4.987, -6.386, 16.669], [-3.576, -3.892, 16.569], [-9.108, -8.872, 16.728], [-2.191, -1.387, 16.694], [-10.514, -11.367, 16.72], [-9.113, -3.871, 16.746], [-2.199, -6.366, 16.912], [-0.708, -0.498, 19.084], [-9.294, -10.614, 19.217], [-4.945, -8.157, 19.058], [-9.26, -5.462, 19.352], [-5.094, -3.257, 18.903], [-7.76, -3.06, 19.794], [-3.574, -0.532, 19.614], [-3.687, -10.602, 19.891], [-7.743, -8.138, 19.813], [-3.711, -5.615, 19.811], [-6.508, -5.716, 19.093], [-2.275, -2.983, 19.145], [-6.272, -0.689, 19.053], [-6.474, -10.579, 19.005], [-10.488, -8.051, 19.285], [-7.078, -3.084, 22.506], [-2.934, -0.591, 22.293], [-11.259, -10.606, 22.593], [-7.064, -8.088, 22.498], [-2.917, -5.602, 22.492], [-5.7, -5.595, 22.06], [-9.882, -3.112, 21.98], [-5.716, -0.588, 22.042], [-5.7, -10.605, 22.117], [-9.85, -8.104, 22.195], [-8.483, -5.597, 22.151], [-4.363, -3.088, 21.768], [-8.522, -0.589, 21.933], [-8.498, -10.616, 21.984], [-4.305, -8.124, 21.92], [-9.066, -3.18, 24.807], [-4.594, -0.532, 25.194], [-4.675, -10.642, 25.443], [-8.791, -8.13, 25.238], [-4.827, -5.463, 24.892], [-7.592, -5.575, 24.824], [-3.497, -3.016, 24.398], [-7.313, -0.458, 24.457], [-7.398, -10.582, 24.548], [-11.58, -8.181, 24.535], [-5.964, -8.098, 25.153], [-10.427, -5.696, 25.271], [-6.331, -2.929, 25.47], [-1.745, -0.579, 24.904], [-10.174, -10.601, 25.366]]}}, {"contact_face": "(11-20)", "contact_strains_percent": [4.8, -3.4], "area_angstrom2": 87.2, "formula": "As20Au48Ga45Sb20Sn12", "electron_barrier_eV": 0.23, "hole_barrier_eV": 0.18, "interface_energy_J_per_m2": 0.28, "k_mesh": [6, 2, 1], "largest_force_eV_per_angstrom": 0.07, "relaxation_settled": true, "thickest_mixed_layer_angstrom": 2.2, "contact_atoms": 60, "contact_atoms_over_3.6_angstrom_from_the_semiconductors": 33, "structure_from_the_learned_potential": {"lattice_angstrom": [[4.176, 4.176, 0.0], [-12.527, 8.351, 0.0], [-0.929, -2.302, 38.605]], "species": ["Au", "Sn", "Au", "Au", "Au", "Sn", "Sn", "Au", "Au", "Sn", "Au", "Ga", "Au", "Au", "Ga", "Au", "Au", "Au", "Ga", "Au", "Au", "Ga", "Sn", "Sb", "Sb", "Sb", "Sb", "Sb", "Ga", "Ga", "Ga", "Ga", "Ga", "As", "As", "As", "As", "As", "Ga", "Ga", "Ga", "Ga", "Ga", "Sb", "Sb", "Sb", "Sb", "Sb", "Ga", "Ga", "Ga", "Ga", "Ga", "As", "As", "As", "As", "As", "Ga", "Ga", "Ga", "Ga", "Ga", "Sb", "Sb", "Sb", "Sb", "Sb", "Ga", "Ga", "Ga", "Ga", "Ga", "As", "As", "As", "As", "As", "Ga", "Ga", "Ga", "Ga", "Ga", "Sb", "Sb", "Sb", "Sb", "Sb", "Ga", "Ga", "Ga", "Ga", "Ga", "As", "As", "As", "As", "As", "Ga", "Ga", "Ga", "Ga", "Ga", "Au", "Au", "Au", "Au", "Sn", "Au", "Sn", "Ga", "Au", "Sn", "Au", "Au", "Au", "Au", "Au", "Au", "Au", "Au", "Au", "Au", "Au", "Au", "Sn", "Sn", "Au", "Au", "Au", "Au", "Au", "Au", "Au", "Au", "Au", "Au", "Sn", "Sn", "Au", "Au", "Au", "Au", "Au", "Au"], "cartesian_positions_angstrom": [[-1.613, 6.57, -16.07], [-7.179, 7.88, -16.153], [-10.053, 8.569, -16.253], [-4.376, 7.301, -16.111], [-0.133, 1.302, -16.187], [1.21, 5.76, -15.943], [-9.329, 10.954, -14.744], [-7.849, 5.488, -14.563], [-6.446, 10.403, -14.576], [-3.621, 4.776, -14.313], [-0.757, 4.758, -14.047], [-0.106, 2.244, -13.792], [-1.81, 7.779, -13.525], [1.974, 4.782, -13.318], [-9.598, 8.359, -13.494], [-4.505, 7.241, -13.243], [-7.138, 7.915, -13.215], [-12.069, 8.092, -12.715], [-6.352, 5.696, -12.123], [-2.077, 3.143, -12.124], [1.941, 2.112, -12.128], [-6.435, 10.013, -11.951], [-1.9, 5.866, -11.61], [-8.407, 6.188, -10.418], [-0.094, 2.196, -10.322], [-8.547, 10.478, -10.329], [-4.361, 6.2, -10.214], [0.462, 6.343, -10.172], [-8.392, 8.32, -8.771], [-0.024, 0.052, -8.719], [-4.234, 8.365, -8.699], [0.133, 4.187, -8.633], [-4.176, 4.181, -8.565], [-10.45, 8.34, -7.344], [-2.135, 8.335, -7.288], [-6.314, 8.345, -7.327], [2.147, 4.179, -7.225], [-2.03, 4.229, -7.283], [-6.278, 10.44, -5.932], [-2.089, 6.278, -5.891], [-6.274, 6.265, -5.923], [-10.43, 10.413, -5.911], [-2.077, 2.126, -5.904], [-8.351, 6.264, -4.326], [0.0, 6.264, -4.326], [-4.176, 6.264, -4.326], [-8.351, 10.439, -4.326], [0.0, 2.088, -4.326], [-8.351, 8.351, -2.748], [-4.176, 4.176, -2.748], [-4.176, 8.351, -2.748], [0.0, 0.0, -2.748], [0.0, 4.176, -2.748], [-10.439, 8.351, -1.374], [-2.088, 8.351, -1.374], [-6.264, 8.351, -1.374], [2.088, 4.176, -1.374], [-2.088, 4.176, -1.374], [-6.264, 10.439, 0.0], [-2.088, 6.264, 0.0], [-6.264, 6.264, 0.0], [-10.439, 10.439, 0.0], [-2.088, 2.088, 0.0], [-8.351, 6.264, 1.579], [0.0, 6.264, 1.579], [-4.176, 6.264, 1.579], [-8.351, 10.439, 1.579], [0.0, 2.088, 1.579], [-8.351, 8.351, 3.158], [-4.176, 4.176, 3.158], [-4.176, 8.351, 3.158], [0.0, 0.0, 3.158], [0.0, 4.176, 3.158], [-10.439, 8.351, 4.531], [-2.088, 8.351, 4.531], [-6.264, 8.351, 4.531], [2.088, 4.176, 4.531], [-2.088, 4.176, 4.531], [-6.266, 10.45, 5.92], [-2.083, 6.266, 5.906], [-6.27, 6.269, 5.902], [-10.448, 10.432, 5.919], [-2.083, 2.083, 5.906], [-4.182, 6.277, 7.471], [0.01, 6.239, 7.482], [-0.008, 2.046, 7.512], [-8.359, 10.438, 7.514], [-8.348, 6.304, 7.505], [-4.154, 4.177, 9.024], [-4.174, 8.372, 9.043], [-0.012, 4.145, 9.066], [-8.391, 12.497, 9.139], [-8.332, 8.378, 9.136], [-6.251, 4.178, 10.366], [-2.09, 4.174, 10.42], [2.018, 4.136, 10.529], [-10.449, 8.337, 10.508], [-6.205, 8.381, 10.508], [-2.02, 6.3, 11.798], [-6.043, 6.218, 11.8], [-2.32, 2.106, 11.85], [1.728, 2.042, 11.902], [-5.914, 10.464, 11.915], [-4.031, 5.622, 13.188], [-0.327, 2.338, 13.37], [-0.105, 6.888, 13.345], [-8.019, 6.06, 13.344], [-7.594, 8.692, 14.056], [-10.18, 9.842, 14.307], [3.468, 3.977, 14.34], [-4.255, 7.89, 14.214], [-10.627, 6.998, 14.337], [-2.139, 4.215, 14.673], [0.651, 4.546, 14.709], [-6.024, 4.557, 14.808], [-0.325, 6.68, 16.327], [-5.986, 7.489, 16.095], [-3.167, 6.709, 16.359], [-1.687, 1.548, 16.452], [-8.848, 8.005, 16.461], [-11.624, 8.706, 16.58], [-5.162, 5.019, 17.471], [-9.48, 10.82, 17.033], [-6.711, 10.091, 17.093], [-2.358, 4.183, 17.427], [-8.007, 5.372, 17.201], [0.414, 3.401, 17.297], [-1.728, 6.641, 18.95], [-10.084, 8.694, 18.997], [1.016, 5.921, 18.981], [-7.276, 7.891, 18.907], [-4.515, 7.338, 19.004], [-0.398, 1.052, 19.052], [-0.99, 3.909, 19.923], [-5.252, 10.124, 19.778], [-6.695, 5.172, 19.937], [1.774, 3.194, 19.816], [-3.845, 4.524, 19.995], [-8.018, 10.791, 19.665], [-1.714, 1.612, 21.591], [-5.906, 7.711, 21.476], [-11.471, 9.258, 21.488], [-3.04, 6.968, 21.622], [-0.33, 6.176, 21.596], [-8.697, 8.354, 21.454]]}, "structure_relaxed_in_r2scan": {"lattice_angstrom": [[4.176, 4.176, 0.0], [-12.527, 8.351, 0.0], [-1.068, -2.403, 38.604]], "species": ["Au", "Sn", "Au", "Au", "Au", "Sn", "Sn", "Au", "Au", "Sn", "Au", "Ga", "Au", "Au", "Ga", "Au", "Au", "Au", "Ga", "Au", "Au", "Ga", "Sn", "Sb", "Sb", "Sb", "Sb", "Sb", "Ga", "Ga", "Ga", "Ga", "Ga", "As", "As", "As", "As", "As", "Ga", "Ga", "Ga", "Ga", "Ga", "Sb", "Sb", "Sb", "Sb", "Sb", "Ga", "Ga", "Ga", "Ga", "Ga", "As", "As", "As", "As", "As", "Ga", "Ga", "Ga", "Ga", "Ga", "Sb", "Sb", "Sb", "Sb", "Sb", "Ga", "Ga", "Ga", "Ga", "Ga", "As", "As", "As", "As", "As", "Ga", "Ga", "Ga", "Ga", "Ga", "Sb", "Sb", "Sb", "Sb", "Sb", "Ga", "Ga", "Ga", "Ga", "Ga", "As", "As", "As", "As", "As", "Ga", "Ga", "Ga", "Ga", "Ga", "Au", "Au", "Au", "Au", "Sn", "Au", "Sn", "Ga", "Au", "Sn", "Au", "Au", "Au", "Au", "Au", "Au", "Au", "Au", "Au", "Au", "Au", "Au", "Sn", "Sn", "Au", "Au", "Au", "Au", "Au", "Au", "Au", "Au", "Au", "Au", "Sn", "Sn", "Au", "Au", "Au", "Au", "Au", "Au"], "cartesian_positions_angstrom": [[-1.698, 6.592, -16.063], [-7.128, 7.851, -16.165], [-10.075, 8.577, -16.286], [-4.38, 7.315, -16.17], [-0.025, 1.538, -16.243], [1.322, 5.81, -15.728], [-9.285, 10.904, -14.698], [-7.881, 5.443, -14.533], [-6.415, 10.386, -14.535], [-3.626, 4.555, -14.053], [-0.751, 4.781, -14.049], [-0.073, 2.182, -13.779], [-1.938, 7.779, -13.452], [1.924, 4.705, -13.212], [-9.65, 8.371, -13.53], [-4.602, 7.134, -13.317], [-7.206, 7.898, -13.221], [-12.094, 8.081, -12.683], [-6.407, 5.709, -12.039], [-2.002, 3.09, -12.118], [1.954, 2.056, -12.107], [-6.44, 9.996, -11.937], [-1.882, 5.84, -11.59], [-8.44, 6.184, -10.38], [-0.037, 2.226, -10.3], [-8.538, 10.451, -10.322], [-4.368, 6.186, -10.222], [0.457, 6.327, -10.176], [-8.39, 8.311, -8.748], [-0.031, 0.053, -8.733], [-4.239, 8.344, -8.686], [0.131, 4.195, -8.594], [-4.181, 4.158, -8.566], [-10.461, 8.34, -7.34], [-2.137, 8.335, -7.28], [-6.317, 8.341, -7.312], [2.158, 4.183, -7.216], [-2.033, 4.23, -7.272], [-6.275, 10.437, -5.928], [-2.09, 6.279, -5.885], [-6.273, 6.261, -5.918], [-10.43, 10.408, -5.91], [-2.075, 2.126, -5.899], [-8.351, 6.264, -4.326], [0.0, 6.264, -4.326], [-4.176, 6.264, -4.326], [-8.351, 10.439, -4.326], [0.0, 2.088, -4.326], [-8.351, 8.351, -2.748], [-4.176, 4.176, -2.748], [-4.176, 8.351, -2.748], [0.0, 0.0, -2.748], [0.0, 4.176, -2.748], [-10.439, 8.351, -1.374], [-2.088, 8.351, -1.374], [-6.264, 8.351, -1.374], [2.088, 4.176, -1.374], [-2.088, 4.176, -1.374], [-6.264, 10.439, 0.0], [-2.088, 6.264, 0.0], [-6.264, 6.264, 0.0], [-10.439, 10.439, 0.0], [-2.088, 2.088, 0.0], [-8.351, 6.264, 1.579], [0.0, 6.264, 1.579], [-4.176, 6.264, 1.579], [-8.351, 10.439, 1.579], [0.0, 2.088, 1.579], [-8.351, 8.351, 3.158], [-4.176, 4.176, 3.158], [-4.176, 8.351, 3.158], [0.0, 0.0, 3.158], [0.0, 4.176, 3.158], [-10.439, 8.351, 4.531], [-2.088, 8.351, 4.531], [-6.264, 8.351, 4.531], [2.088, 4.176, 4.531], [-2.088, 4.176, 4.531], [-6.269, 10.448, 5.922], [-2.086, 6.265, 5.906], [-6.278, 6.265, 5.9], [-10.443, 10.432, 5.916], [-2.083, 2.082, 5.904], [-4.192, 6.286, 7.46], [0.008, 6.246, 7.475], [-0.004, 2.046, 7.5], [-8.363, 10.435, 7.515], [-8.354, 6.304, 7.502], [-4.171, 4.187, 9.006], [-4.208, 8.374, 9.042], [-0.008, 4.145, 9.044], [-8.39, 12.5, 9.123], [-8.338, 8.374, 9.132], [-6.274, 4.176, 10.329], [-2.1, 4.191, 10.385], [2.023, 4.137, 10.502], [-10.455, 8.312, 10.493], [-6.233, 8.389, 10.521], [-1.956, 6.308, 11.769], [-6.091, 6.199, 11.773], [-2.355, 2.113, 11.811], [1.724, 2.027, 11.842], [-5.98, 10.463, 11.966], [-4.029, 5.596, 13.078], [-0.328, 2.462, 13.245], [-0.098, 6.879, 13.344], [-8.045, 6.131, 13.322], [-7.682, 8.783, 14.004], [-10.203, 9.954, 14.26], [3.418, 4.145, 14.367], [-4.201, 7.895, 13.986], [-10.679, 7.07, 14.378], [-2.147, 4.217, 14.602], [0.62, 4.535, 14.818], [-6.006, 4.574, 14.772], [-0.289, 6.754, 16.392], [-6.002, 7.397, 15.741], [-3.114, 6.678, 16.206], [-1.744, 1.437, 16.608], [-8.788, 7.868, 16.508], [-11.596, 8.632, 16.618], [-5.139, 5.131, 17.401], [-9.378, 10.654, 16.96], [-6.634, 9.952, 17.029], [-2.292, 4.169, 17.338], [-7.983, 5.252, 17.104], [0.472, 3.146, 17.227], [-1.753, 6.62, 18.902], [-10.032, 8.7, 19.068], [0.977, 6.081, 19.185], [-7.263, 7.893, 18.962], [-4.471, 7.358, 19.047], [-0.342, 1.032, 19.153], [-0.891, 3.981, 19.803], [-5.235, 10.102, 19.719], [-6.67, 5.158, 19.835], [1.835, 3.243, 19.725], [-3.803, 4.608, 19.94], [-7.979, 10.78, 19.67], [-1.658, 1.774, 21.571], [-5.908, 7.668, 21.48], [-11.381, 9.438, 21.573], [-2.982, 6.921, 21.771], [-0.312, 5.972, 21.868], [-8.736, 8.165, 21.54]]}}], "notes_on_the_results": {"notes": ["in all of its cells the two crystals have mixed, so the interface isn't abrupt: the barrier there is that of the mixed layer found, and not of the contact's own crystal and face, and the interface energy includes the heat of that reaction, as far as this thin cell and short search let it go", "the search could add or remove atoms at the chemical potentials given, as if from a reservoir, and the interface energy includes what that gained; had the two crystals been their only source, with pure elements left over or the alloy's proportions shifted, the same cells would give 0.27 J/m², or less if those elements reacted in turn", "in cells 1 and 2 the thin contact has sheared, changed its structure or lost its order, as most atoms in its middle have left its crystal's sites, and the interface energy includes what that gained", "along (001) this ordered alloy is a stack of pure planes, and the search tried only three of each face's four endings, so which parent compound's layer meets the contact, and a surplus of up to a plane, may come from that limit or from only a slight preference"]}, "run_times": ["structure search with the learned potential PET-MAD, 5 runs (83 to 202 atoms): 369 to 884 s each on 16 vCPUs (AMD EPYC).", "r²SCAN relaxation in our DFT code, 3 runs (83 to 145 atoms): 91 to 383 s each on 16 vCPUs (AMD EPYC).", "r²SCAN single point in our DFT code (85 atoms): 502 s on 16 vCPUs (AMD EPYC).", "r²SCAN single point in our DFT code (83 atoms): 173 s on 16 vCPUs (AMD EPYC).", "r²SCAN relaxation in our DFT code (202 atoms): 409 s on 60 vCPUs (Intel Xeon).", "r²SCAN single point in our DFT code, 2 runs (145 to 202 atoms): 265 to 286 s each on 60 vCPUs (AMD EPYC)."]}